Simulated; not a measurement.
{"material": "amorphous Ta₀.₆Dy₀.₄O₂.₁ on GaN", "family": "amorphous insulators on GaN and silicon carbide", "design": {"channel": "GaN", "host": "Ta", "guest": "Dy", "share": 0.4, "nitrogen": 0}, "what": "one cell of amorphous Ta₀.₆Dy₀.₄O₂.₁", "formula": "Dy12Ta18O63", "method": "Quenched from the melt with the learned potential PET-MAD, which also gave the vibrations, and relaxed with its cell in r²SCAN (our DFT code). The gap with vibrations is from one snapshot, so its difference from the gap at rest is noisy. A gap is at Γ. It passes over one filled level for every 20 anions, and up to as many empty ones that are spread over fewer than ten atoms. The optical permittivity is from r²SCAN in VASP.", "check_against_measurements": {"summary": "Barriers for holes were compared with 18 photoemission values from three groups, mostly of simple oxides on GaN. A change of insulator within one group's values was 0.63 eV off, against 1.03 eV for predicting no change, but among the metal oxides alone it was hardly better than predicting no change. Barriers for electrons failed the same check (1.6 eV off, no better than no change), and oxynitrides, the interface's own dipole and the other properties are unchecked.", "properties": {"barrier for holes": {"bar": "missed, with an error in a change of 0.63 eV, where 0.5 was allowed and predicting no change gives 1.03", "least_change_taken_as_resolved": "0.65 eV"}}, "failed": {"barrier for electrons": "an error in a change of 1.63 eV, against a bar of 0.50 and 1.60 for predicting no change"}}, "known_limit": "Against 12 measured cases on GaN and SiC, ten of this method's conduction edges were within about 0.8 eV, as often high as low. MgO's was about 3 eV too low, and that of an oxide of Al and Ti 1.5 eV too high. So a change in the barrier for electrons between insulators was no better than predicting none. Where our DFT code holds a lanthanide's 4f shell in the core, it uses pslibrary's PAW files with an added f projector. That projector was set by agreement with VASP, so a repeat in VASP isn't wholly independent.", "caveats": ["The learned potential treated Dy as Y. DFT has Dy with its 4f shell in the core, so the edges leave out any 4f levels.", "By our own rule, a cell is partly crystallised if its cations' strongest Bragg peak is over half a perfect crystal's. Glassy ones have 0.15 to 0.4 of it, and some lie between.", "The hybrid's gaps of these glasses can miss those of real films by about 2 eV either way. Silica's is 9.9 eV against a measured 8.9 (Afanas'ev and Stesmans, 2000), and MgO's barriers on GaN are 2.3 eV for holes and 0.1 for electrons, against a measured 1.2 and 2.8 (Supardan and colleagues, 2019)."], "quench_ps": 14.1, "partly_crystallised": false, "density_g_cm3": 7.581, "optical_permittivity_zz": 3.813, "gap_ev": {"r2scan": 4.342, "hse06": 5.434, "dielectric_dependent_pbe0": 6.318, "dielectric_dependent_pbe0_with_vibrations": 5.904}, "cations": {"Dy": {"anions_around": 6.75, "median_bond_angstrom": 2.294}, "Ta": {"anions_around": 5.444, "median_bond_angstrom": 1.954}}, "largest_force_left_ev_angstrom": 0.02, "structure_from_learned_potential": {"lattice_angstrom": [[11.128, 0.0, 0.0], [0.0, 11.128, 0.0], [0.0, 0.0, 11.128]], "sites_fractional": [["O", 0.2097, 0.3618, 0.3968], ["O", 0.5346, 0.8049, 0.4101], ["O", 0.6939, 0.6634, 0.7543], ["Ta", 0.2242, 0.3798, 0.9795], ["Ta", 0.7616, 0.8316, 0.7656], ["Ta", 0.1078, 0.9538, 0.3253], ["O", 0.6474, 0.0049, 0.3984], ["O", 0.6134, 0.2868, 0.499], ["Dy", 0.0132, 0.4439, 0.4405], ["O", 0.6756, 0.1893, 0.2761], ["O", 0.2179, 0.0791, 0.7653], ["Ta", 0.3217, 0.2259, 0.7501], ["Dy", 0.231, 0.6921, 0.2955], ["Dy", 0.0485, 0.1439, 0.1052], ["O", 0.6239, 0.4104, 0.279], ["O", 0.8951, 0.4622, 0.1639], ["O", 0.9364, 0.9951, 0.4162], ["Ta", 0.2263, 0.1842, 0.4251], ["O", 0.8227, 0.0617, 0.06], ["O", 0.3757, 0.5267, 0.2762], ["Dy", 0.5333, 0.5127, 0.7367], ["O", 0.9487, 0.2478, 0.9732], ["O", 0.7374, 0.8033, 0.9321], ["O", 0.8659, 0.5069, 0.8304], ["O", 0.0759, 0.9888, 0.9588], ["O", 0.9916, 0.9597, 0.1948], ["O", 0.7204, 0.8487, 0.2142], ["Dy", 0.3266, 0.839, 0.0642], ["O", 0.0795, 0.4823, 0.9737], ["O", 0.7956, 0.1344, 0.5797], ["O", 0.4469, 0.755, 0.1881], ["O", 0.8966, 0.9282, 0.824], ["O", 0.819, 0.3985, 0.3972], ["O", 0.5219, 0.0739, 0.5552], ["O", 0.1673, 0.3022, 0.1112], ["Ta", 0.6043, 0.7362, 0.2545], ["Dy", 0.7415, 0.6043, 0.9597], ["Dy", 0.9022, 0.8839, 0.0193], ["O", 0.6676, 0.6225, 0.3805], ["O", 0.4434, 0.1101, 0.8019], ["O", 0.0088, 0.9476, 0.6249], ["Ta", 0.3412, 0.7836, 0.7405], ["O", 0.9185, 0.685, 0.0596], ["Ta", 0.9537, 0.1057, 0.5626], ["Ta", 0.8496, 0.5656, 0.6687], ["O", 0.2478, 0.5934, 0.4747], ["O", 0.1782, 0.8379, 0.7597], ["O", 0.1678, 0.6886, 0.1036], ["O", 0.1873, 0.0245, 0.4713], ["O", 0.7807, 0.254, 0.8077], ["O", 0.7382, 0.8295, 0.5622], ["Ta", 0.5857, 0.9048, 0.5353], ["Dy", 0.9804, 0.3392, 0.8015], ["O", 0.3955, 0.1904, 0.3667], ["O", 0.0801, 0.5574, 0.2771], ["O", 0.4882, 0.2609, 0.0923], ["O", 0.6491, 0.9524, 0.721], ["O", 0.463, 0.325, 0.7309], ["O", 0.1897, 0.3419, 0.8029], ["O", 0.1545, 0.1248, 0.2751], ["O", 0.4082, 0.0124, 0.0681], ["Dy", 0.9313, 0.8008, 0.5138], ["O", 0.9652, 0.436, 0.6335], ["O", 0.9032, 0.2165, 0.2326], ["Dy", 0.5157, 0.455, 0.1022], ["O", 0.9035, 0.73, 0.7024], ["O", 0.0447, 0.2286, 0.481], ["O", 0.6418, 0.6156, 0.1382], ["O", 0.3398, 0.4865, 0.0191], ["O", 0.7208, 0.3312, 0.0664], ["O", 0.489, 0.4814, 0.5085], ["Ta", 0.3399, 0.4708, 0.4242], ["O", 0.4417, 0.8521, 0.6249], ["Ta", 0.7796, 0.2054, 0.9699], ["O", 0.404, 0.8128, 0.8873], ["Ta", 0.7937, 0.3435, 0.2299], ["O", 0.3174, 0.2312, 0.9365], ["O", 0.0018, 0.1451, 0.7272], ["O", 0.9104, 0.6072, 0.5045], ["O", 0.5829, 0.4996, 0.9212], ["Ta", 0.4627, 0.1407, 0.9836], ["Ta", 0.5617, 0.1625, 0.4051], ["Ta", 0.6561, 0.4671, 0.4397], ["Dy", 0.7984, 0.0309, 0.2675], ["O", 0.2354, 0.888, 0.2386], ["Dy", 0.6244, 0.16, 0.7122], ["O", 0.3685, 0.6222, 0.7249], ["O", 0.6285, 0.1246, 0.9288], ["O", 0.0881, 0.7964, 0.3927], ["O", 0.7055, 0.4849, 0.6104], ["Ta", 0.0818, 0.9862, 0.7852], ["O", 0.2838, 0.2296, 0.5833], ["Ta", 0.035, 0.5769, 0.111]]}, "structure_after_r2scan": {"lattice_angstrom": [[10.677, -0.1, 0.282], [-0.1, 11.272, -0.1], [0.282, -0.1, 11.321]], "sites_fractional": [["O", 0.2223, 0.3641, 0.3962], ["O", 0.535, 0.8035, 0.4094], ["O", 0.6891, 0.6591, 0.7597], ["Ta", 0.2226, 0.3799, 0.9823], ["Ta", 0.752, 0.8295, 0.7696], ["Ta", 0.1113, 0.9598, 0.316], ["O", 0.6504, 0.003, 0.403], ["O", 0.6122, 0.2968, 0.5016], ["Dy", 0.0245, 0.4527, 0.4401], ["O", 0.6828, 0.1901, 0.2872], ["O", 0.2223, 0.0665, 0.7444], ["Ta", 0.3132, 0.2213, 0.7469], ["Dy", 0.2363, 0.6973, 0.2926], ["Dy", 0.0709, 0.1461, 0.0948], ["O", 0.6253, 0.4094, 0.286], ["O", 0.8957, 0.4626, 0.1565], ["O", 0.9343, 0.996, 0.4123], ["Ta", 0.2266, 0.1874, 0.4247], ["O", 0.8151, 0.0589, 0.0613], ["O", 0.3875, 0.5377, 0.2798], ["Dy", 0.5314, 0.5065, 0.7473], ["O", 0.9592, 0.2424, 0.9675], ["O", 0.7283, 0.8005, 0.9349], ["O", 0.8703, 0.5096, 0.8278], ["O", 0.0721, 0.9925, 0.9479], ["O", 0.9992, 0.9666, 0.1864], ["O", 0.7329, 0.8459, 0.2119], ["Dy", 0.3409, 0.8276, 0.0619], ["O", 0.0839, 0.4885, 0.9696], ["O", 0.7903, 0.133, 0.5816], ["O", 0.4543, 0.7546, 0.1909], ["O", 0.8871, 0.931, 0.8255], ["O", 0.8299, 0.4009, 0.3918], ["O", 0.5218, 0.0737, 0.5675], ["O", 0.1575, 0.3256, 0.1225], ["Ta", 0.6128, 0.7321, 0.2569], ["Dy", 0.7452, 0.6067, 0.9593], ["Dy", 0.8978, 0.885, 0.0195], ["O", 0.6755, 0.622, 0.379], ["O", 0.4353, 0.1107, 0.8097], ["O", 0.0002, 0.9464, 0.6211], ["Ta", 0.3308, 0.7737, 0.7403], ["O", 0.9235, 0.6884, 0.0582], ["Ta", 0.9553, 0.1038, 0.5595], ["Ta", 0.854, 0.5685, 0.6701], ["O", 0.2307, 0.5968, 0.4718], ["O", 0.1617, 0.8285, 0.7586], ["O", 0.1812, 0.6896, 0.1027], ["O", 0.1768, 0.031, 0.4674], ["O", 0.7831, 0.2526, 0.8157], ["O", 0.7297, 0.824, 0.5676], ["Ta", 0.5812, 0.9038, 0.5356], ["Dy", 0.9798, 0.341, 0.7961], ["O", 0.4037, 0.182, 0.3697], ["O", 0.0775, 0.5655, 0.2734], ["O", 0.4615, 0.2651, 0.086], ["O", 0.6407, 0.9488, 0.7275], ["O", 0.4659, 0.3173, 0.7382], ["O", 0.1945, 0.344, 0.8023], ["O", 0.1675, 0.1282, 0.2709], ["O", 0.3932, 0.011, 0.0673], ["Dy", 0.9292, 0.8015, 0.511], ["O", 0.9755, 0.4417, 0.6318], ["O", 0.9136, 0.2164, 0.2213], ["Dy", 0.5185, 0.45, 0.1084], ["O", 0.9021, 0.7345, 0.7], ["O", 0.0429, 0.2325, 0.4778], ["O", 0.6495, 0.6106, 0.1417], ["O", 0.346, 0.4845, 0.0148], ["O", 0.7167, 0.3209, 0.0751], ["O", 0.4881, 0.4921, 0.5146], ["Ta", 0.3426, 0.4844, 0.4263], ["O", 0.4288, 0.8462, 0.6208], ["Ta", 0.782, 0.2002, 0.9748], ["O", 0.4017, 0.8121, 0.8774], ["Ta", 0.7994, 0.3403, 0.2303], ["O", 0.2772, 0.21, 0.9416], ["O", 0.0036, 0.1452, 0.7186], ["O", 0.9154, 0.6088, 0.5073], ["O", 0.5876, 0.4935, 0.9266], ["Ta", 0.4436, 0.1395, 0.9834], ["Ta", 0.5672, 0.162, 0.4213], ["Ta", 0.6625, 0.4699, 0.4422], ["Dy", 0.8035, 0.0327, 0.2656], ["O", 0.2453, 0.8894, 0.2331], ["Dy", 0.6252, 0.1534, 0.7252], ["O", 0.362, 0.6145, 0.7282], ["O", 0.6212, 0.1254, 0.9345], ["O", 0.0878, 0.8045, 0.3841], ["O", 0.7077, 0.4869, 0.6115], ["Ta", 0.0756, 0.9821, 0.7778], ["O", 0.2822, 0.2303, 0.5832], ["Ta", 0.0374, 0.5802, 0.11]]}, "run_times": ["r²SCAN and HSE06 on the channel's crystal in our DFT code (4 atoms): 11 s on 16 vCPUs (Intel Xeon).", "melt, quench and vibrations of the glass with PET-MAD, 6 runs (93 atoms): 1,343 to 2,155 s each on 4 vCPUs (AMD EPYC).", "r²SCAN relaxation of the glass in our DFT code, 6 runs (93 atoms): 147 to 464 s each on 16 vCPUs (AMD EPYC, Intel Xeon).", "levels of the glass in our DFT code, once with HSE06 and twice with dielectric-dependent PBE0, 6 runs (93 atoms): 203 to 456 s each on 16 vCPUs (AMD EPYC, Intel Xeon).", "melt and quench of the insulator on the channel with PET-MAD, 10 runs (276 atoms): 1,276 to 2,530 s each on 16 vCPUs (AMD EPYC).", "r²SCAN relaxation of the stack in our DFT code, 10 runs (366 atoms): 331 to 1,063 s each on 16 vCPUs (AMD EPYC, Intel Xeon)."]}